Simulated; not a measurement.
{"formula": "Ta4AlC3", "space_group": "P6_3/mmc", "property": "relaxed structure and ground state", "method": {"name": "optB88-vdW", "program": "VASP 6.6.1", "in_general": "The crystal is relaxed with density functional theory in VASP, a plane-wave PAW code, using optB88-vdW, a nonlocal van der Waals functional, with spin. DFT starts from a learned potential's guess (PET-MAD or PET-OMat) where that lies near the starting structure, and from the starting structure too where the guess goes far. A few collinear magnetic orders are tried wherever a moment survives, and the relaxation keeps the starting symmetry unless such an order lowers it. All this is at 0 K, for perfectly ordered crystals, without zero-point energy, spin–orbit coupling or a Hubbard U. VASP gives the energies, forces and stresses, and our own optimiser moves the atoms and the cell, with the stress corrected for the finite cutoff.", "caveats": ["Two forms have this group. This is β, with some Ta in trigonal prisms of C, and α is calculated apart."]}, "structure": {"cell": {"a": 3.101, "c": 24.696}, "sites": [["Ta", "4f", "1/3", "2/3", 0.0549], ["Ta", "4f", "1/3", "2/3", 0.6597], ["Al", "2c", "1/3", "2/3", 0.25], ["C", "2a", 0, 0, 0], ["C", "4e", 0, 0, 0.1106]], "relaxed_in": "optB88-vdW", "starting_structure": "a calculated one from the Materials Project", "before_relaxation": {"space_group": "P6_3/mmc", "cell": {"a": 3.108, "c": 24.682}, "sites": [["Ta", "4f", "1/3", "2/3", 0.0546], ["Ta", "4f", "1/3", "2/3", 0.6592], ["Al", "2c", "1/3", "2/3", 0.25], ["C", "2a", 0, 0, 0], ["C", "4e", 0, 0, 0.1103]]}}, "values": {"volume_Å3_per_atom": 12.86, "density_g_per_cm3": 12.7, "formation_energy_eV_per_atom": -0.547, "band_gap_eV": 0.0, "magnetic_order": "none"}, "notes_on_the_results": {"notes": ["Relaxed Ta₄AlC₃: space group P6_3/mmc, 16 atoms in the primitive cell, 12.86 Å³ per atom, 12.70 g/cm³", "Neighbours: Ta1 has 6 C (3 at 2.25 and 3 at 2.26 Å) and 12 Ta (6 at 3.10, 3 at 3.15 and 3 at 3.25 Å) [TaC₆ trigonal prism]. Ta2 has 3 C at 2.16 Å, 3 Al at 2.86 Å and 9 Ta (6 at 3.10 and 3 at 3.15 Å). Al has 6 Ta at 2.86 Å and 6 Al at 3.10 Å [anticuboctahedron]. C1 has 6 Ta at 2.25 Å. C2 has 6 Ta (3 at 2.16 and 3 at 2.26 Å).", "Formation energy: −0.547 eV per atom, from bcc Ta (space group Im-3m), fcc Al (space group Fm-3m) and graphite (space group P6_3/mmc).", "Magnetism: no moments. No lower state came from starting with parallel spins.", "Band gap (optB88-vdW): none, so it is a metal. Its electrons could fill whole bands, but these overlap the next by at least 1.56 eV. The density of states at the Fermi level, averaged over about 0.1 eV, is 0.28 per eV per atom."]}, "run_times": {"this_calculation": ["The learned potential PET-MAD, first guess at the structure, which DFT may not use (16 atoms): 8 s on 4 vCPUs (AMD EPYC).", "VASP, optB88-vdW single point, 4 runs (16 atoms): from 69 s (200 k-points, light settings) to 1.9 min (200 k-points, spin-polarised, light settings) on 32 vCPUs, summing to 6.1 min.", "The learned potential PET-OMat, finite-difference Hessian to precondition DFT's relaxation, 2 runs (16 atoms): 9 to 10 s each on 4 vCPUs (AMD EPYC).", "VASP, optB88-vdW relaxation, 2 runs (16 atoms, 3 steps): 4.8 min (200 k-points) and 5.1 min (338 k-points) on 32 vCPUs (AMD EPYC).", "VASP, optB88-vdW single point with band energies (16 atoms, 338 k-points, bands at 90 k-points): 2.9 min on 32 vCPUs (Intel Xeon).", "Together these used 10 vCPU-hours."]}}